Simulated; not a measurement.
{"layers_of": "NH3", "formula": "H3N", "series": "Only the coverage changes.", "face": "Cu(111)", "about": "Part of a network of reactions for the thermal atomic layer deposition of Cu on itself. The slab was cut from the crystal at rev-vdW-DF2's lattice (a = 3.608 Å), and is 6.2 Å thick, with its lowest 50% of atoms held. In rev-vdW-DF2's tests of this slab with Cl, CO and an adatom, a finer k-mesh than the energies' moved an energy of adsorption by up to 0.02 eV (1.4%), a wider cell (where the site was the same) by 0.03 eV (2.2%), and more held layers by 0.04 eV (3.0%), where the percentages are of those energies' mean size.", "method": "Plane-wave PAW DFT in our DFT code. rev-vdW-DF2 made the structures and vibrations, from starts that learned potentials proposed, and r²SCAN+rVV10, optB88-vdW and RPBE are single points on those structures. optB88-vdW is close kin to rev-vdW-DF2, so their agreement shows little. RPBE has no dispersion, so it binds large fragments too weakly, to the slab and to each other. A star marks what is adsorbed. Energies are electronic, with no zero-point energy unless they say so. PET-MAD ran with D3 dispersion. The slab is Cu64, with its lowest 32 atoms held, in a cell of 0.90 nm² by 22.5 Å, with a dipole correction. Its k-mesh is 2×2 shifted for structures and 4×4 shifted for energies, which are extrapolated from a Gaussian smearing of 0.2 eV. Each energy had a search for lower electronic states. rev-vdW-DF2's also tested for a magnet, and the other methods have spin only where it found one. Each layer is the lowest that was found with every copy whole and touching the slab, and with no atom of the slab over about 1.8 Å from its site. It has to repeat with the cell, so an order that doesn't fit is missed. Copies may not come within bonding distance, of about 1.25 single bonds, except by metal, Si or B atoms, or as bare P. Nothing here tests a layer against breaking up, or against a compound of the film.", "known_errors": ["Against 9 binding energies of H, O and small molecules on Ru, Rh and Ir, derived from measurements, the mean absolute error was 0.33 eV (29% of the mean size) in rev-vdW-DF2, 0.49 (43%) in r²SCAN+rVV10, 0.33 (29%) in optB88-vdW and 0.29 (25%) in RPBE. In rev-vdW-DF2, all of them were too strong. RPBE's error is mostly that of NH₃ and two alkanes, which it binds too weakly or not at all. In rev-vdW-DF2, 7 differences between them of over 0.2 eV (0.61 on average) were 25% off, and 100% had the right sign. So rev-vdW-DF2 missed our pass mark (0.2 eV and 25%, with differences under 50% off and 85% right in sign). Trends between faces are barely tested. No measured case had a halogen, a precursor or a large ligand, or was on Mo or a compound.", "Against the 7 densest layers seen in vacuum on Ru and Rh, the mean absolute error was 0.10 of a layer (17% of the mean size) in rev-vdW-DF2, 0.14 (23%) in r²SCAN+rVV10, 0.10 (17%) in optB88-vdW and 0.08 (14%) in RPBE. Ours end where one more molecule binds by under 30 kT, partly at assumed temperatures, and Cl's and Br's were 56% and 31% too dense in rev-vdW-DF2, though slow sticking may limit the measured ones. Against 2 measured falls of binding with coverage on Ru, the mean absolute error was 0.18 eV (41% of the mean size) in rev-vdW-DF2, 0.15 (34%) in r²SCAN+rVV10, 0.18 (40%) in optB88-vdW and 0.07 (16%) in RPBE. So rev-vdW-DF2 met our pass mark (20% in the layers, and 0.2 eV and 50% in the falls). No measured case was of a large ligand, or on Mo or a compound.", "For 42 random fragments and faces, a search twice as long from another seed differed by 0.010 eV a copy on average over 216 counts (4% of their mean change with coverage), and 0.24 at worst, where no atom of the slab had moved by over 0.8 Å. Where one had, it was 0.037 eV a copy on average over 69 counts (11% of their mean change with coverage), and 0.23 at worst.", "In 54 random cases with no spin in the narrower cells, VASP's r²SCAN+rVV10 gave the changes in a copy's mean energy with coverage within 0.011 eV of this program's on average (2.4% of their mean size), and 0.05 eV at worst."], "search": "At each count the learned potential PET-MAD began 64 to 96 relaxations, of ordered and random arrangements and of changes to the lowest. Another learned potential also ranked the lowest, with short anneals. DFT relaxed up to 4 of each count, and a lower one may exist.", "reaction": "NH3(g) → NH3*", "how_to_read": "A further copy's energy is the mean for those added since the row before. Structures have z from the clean slab's highest atom, and leave out H. Distances between copies leave out H. Only the last listed copy vibrates, with everything else still, and it needn't be a typical one.", "clean_face_in_rev-vdW-DF2": {"sides_Å": [[10.2, 0.0], [-5.1, 8.84]], "repeats_of_its_smallest_cell": 16, "work_function_eV": 5.02, "highest_atoms_Å": "Cu -0.03 1.49 -2.06; Cu -1.30 3.70 -2.06; Cu -2.58 5.91 -2.06; Cu -3.85 8.12 -2.06; Cu 2.52 1.49 -2.06; Cu 1.25 3.70 -2.06; Cu -0.03 5.91 -2.06; Cu -1.30 8.12 -2.06; Cu 5.08 1.49 -2.06; Cu 3.80 3.70 -2.06; Cu 2.52 5.91 -2.06; Cu 1.25 8.12 -2.06; Cu 7.63 1.49 -2.06; Cu 6.35 3.70 -2.06; Cu 5.07 5.91 -2.06; Cu 3.80 8.12 -2.06; Cu 1.24 0.75 0.00; Cu -0.03 2.96 0.00; Cu -1.31 5.17 0.00; Cu -2.58 7.38 0.00; Cu 3.80 0.75 0.00; Cu 2.52 2.96 0.00; Cu 1.24 5.17 0.00; Cu -0.03 7.38 0.00; Cu 6.35 0.75 0.00; Cu 5.07 2.96 0.00; Cu 3.80 5.17 0.00; Cu 2.52 7.38 0.00; Cu 8.90 0.75 0.00; Cu 7.62 2.96 0.00; Cu 6.35 5.17 0.00; Cu 5.07 7.38 0.00"}, "layers": [{"copies": 1, "per_nm²": 1.1, "each_further_copy_eV": {"rev-vdW-DF2": -0.67, "r²SCAN+rVV10": -0.82, "optB88-vdW": -0.68, "RPBE": -0.22, "range": "0.60 eV, 100% of their mean size (0.15 eV without RPBE)", "signs": "agree"}, "in_rev-vdW-DF2": {"copies_by_their_bonds": {"N to 1 Cu": 1}, "bonds_to_the_slab_Å": {"N–Cu": "2.10"}, "mean_bader_charge_e": 0.11, "work_function_eV": 4.05, "largest_move_of_a_slab_atom_Å": 0.16, "the_last_copy's_wavenumbers_cm-1": "31i 87 90 270 510 512 1126 1588 1590 3329 3451 3452", "structure_Å": "N 7.61 7.39 2.26"}}, {"copies": 2, "per_nm²": 2.2, "each_further_copy_eV": {"rev-vdW-DF2": -0.51, "r²SCAN+rVV10": -0.64, "optB88-vdW": -0.52, "RPBE": -0.05, "range": "0.59 eV, 137% of their mean size (0.13 eV without RPBE)", "signs": "agree"}, "mean_of_all_copies_eV": {"rev-vdW-DF2": -0.59, "r²SCAN+rVV10": -0.73, "optB88-vdW": -0.6, "RPBE": -0.13}, "in_rev-vdW-DF2": {"copies_by_their_bonds": {"N to 1 Cu": 2}, "bonds_to_the_slab_Å": {"N–Cu": "2.12"}, "to_the_nearest_other_copy_Å": "4.62", "mean_bader_charge_e": 0.07, "work_function_eV": 3.35, "largest_move_of_a_slab_atom_Å": 0.15, "the_last_copy's_wavenumbers_cm-1": "81 88 95 258 483 490 1086 1582 1587 3319 3445 3452", "structure_Å": "N 6.24 0.71 2.26; N 0.04 3.02 2.26"}}, {"copies": 3, "per_nm²": 3.3, "each_further_copy_eV": {"rev-vdW-DF2": -0.36, "r²SCAN+rVV10": -0.47, "optB88-vdW": -0.37, "RPBE": 0.1, "range": "0.57 eV, 175% of their mean size (0.11 eV without RPBE)", "signs": "differ, but only by RPBE's"}, "mean_of_all_copies_eV": {"rev-vdW-DF2": -0.52, "r²SCAN+rVV10": -0.64, "optB88-vdW": -0.52, "RPBE": -0.06}, "in_rev-vdW-DF2": {"copies_by_their_bonds": {"N to 1 Cu": 3}, "bonds_to_the_slab_Å": {"N–Cu": "2.13"}, "to_the_nearest_other_copy_Å": "4.49 to 4.52", "mean_bader_charge_e": 0.04, "work_function_eV": 2.92, "largest_move_of_a_slab_atom_Å": 0.14, "the_last_copy's_wavenumbers_cm-1": "82 90 107 247 458 469 1052 1576 1579 3302 3438 3443", "structure_Å": "N -0.04 3.00 2.25; N 6.26 5.21 2.27; N 3.86 0.71 2.27"}}, {"copies": 4, "per_nm²": 4.4, "each_further_copy_eV": {"rev-vdW-DF2": -0.32, "r²SCAN+rVV10": -0.39, "optB88-vdW": -0.33, "RPBE": 0.14, "range": "0.53 eV, 180% of their mean size (0.07 eV without RPBE)", "signs": "differ, but only by RPBE's"}, "mean_of_all_copies_eV": {"rev-vdW-DF2": -0.47, "r²SCAN+rVV10": -0.58, "optB88-vdW": -0.48, "RPBE": -0.01}, "in_rev-vdW-DF2": {"copies_by_their_bonds": {"N to 1 Cu": 4}, "bonds_to_the_slab_Å": {"N–Cu": "2.14"}, "to_the_nearest_other_copy_Å": "5.09", "mean_bader_charge_e": 0.0, "work_function_eV": 2.7, "largest_move_of_a_slab_atom_Å": 0.14, "the_last_copy's_wavenumbers_cm-1": "27 85 91 242 449 453 1033 1568 1569 3288 3432 3435", "structure_Å": "N 5.06 2.97 2.28; N 2.49 7.40 2.28; N -2.60 7.39 2.28; N -0.05 2.96 2.28"}}, {"copies": 5, "per_nm²": 5.5, "each_further_copy_eV": {"rev-vdW-DF2": 0.0, "r²SCAN+rVV10": -0.09, "optB88-vdW": -0.03, "RPBE": 0.56, "range": "0.65 eV, 382% of their mean size (0.09 eV without RPBE)", "signs": "differ, but only by RPBE's"}, "mean_of_all_copies_eV": {"rev-vdW-DF2": -0.37, "r²SCAN+rVV10": -0.48, "optB88-vdW": -0.39, "RPBE": 0.11}, "in_rev-vdW-DF2": {"copies_by_their_bonds": {"N to 1 Cu": 5}, "bonds_to_the_slab_Å": {"N–Cu": "2.16 to 2.18"}, "to_the_nearest_other_copy_Å": "3.18 to 4.17", "mean_bader_charge_e": -0.03, "work_function_eV": 2.62, "largest_move_of_a_slab_atom_Å": 0.13, "the_last_copy's_wavenumbers_cm-1": "83 129 169 206 408 428 1037 1555 1582 3251 3385 3405", "structure_Å": "N 6.65 0.58 2.28; N -0.03 3.07 2.28; N 6.65 5.32 2.28; N 3.47 0.59 2.28; N 3.47 5.35 2.28"}}, {"copies": 6, "per_nm²": 6.7, "each_further_copy_eV": {"rev-vdW-DF2": 0.06, "r²SCAN+rVV10": 0.0, "optB88-vdW": 0.02, "RPBE": 0.62, "range": "0.62 eV, 354% of their mean size (0.06 eV without RPBE)", "signs": "too near zero to tell"}, "mean_of_all_copies_eV": {"rev-vdW-DF2": -0.3, "r²SCAN+rVV10": -0.4, "optB88-vdW": -0.32, "RPBE": 0.19}, "in_rev-vdW-DF2": {"copies_by_their_bonds": {"N to 1 Cu": 6}, "bonds_to_the_slab_Å": {"N–Cu": "2.19 to 2.21"}, "to_the_nearest_other_copy_Å": "3.08", "mean_bader_charge_e": -0.05, "work_function_eV": 2.6, "largest_move_of_a_slab_atom_Å": 0.13, "the_last_copy's_wavenumbers_cm-1": "81 147 172 182 393 397 1022 1547 1576 3227 3373 3384", "structure_Å": "N 5.30 2.99 2.30; N 4.96 7.17 2.30; N -1.47 5.40 2.30; N 1.59 5.05 2.29; N 3.71 9.98 2.30; N -1.62 9.34 2.30"}}], "denser_layers": "With 7 copies PET-MAD's relaxations left no such layer: a copy rose out of contact with the slab (32 starts). DFT didn't try that count. So the last row is where the search ended, and a real layer may saturate before or after it.", "lower_structures": ["In rev-vdW-DF2, with 5 in the cell, a start in which a copy rose out of contact with the slab ended 0.34 eV a cell lower, so that layer is at best metastable."], "whether_the_methods_agree_on_further_copies": {"margin_eV": 0.05, "on_each_member's_sign": {"agree": 2, "disagree": 3, "too_close_to_tell": 1}, "on_each_pair's_order": {"agree": 14, "disagree": 0, "too_close_to_tell": 1}}, "at_equilibrium": {"about": "Which of these counts, or none, has the lowest free energy under 10 Pa of NH3 as an ideal gas. Every copy is given the last one's harmonic vibrations, or the nearest row's where that copy isn't bound as most are, with modes under 50 cm⁻¹ raised to that. The entropy of their arrangement is left out, so it's rough, and it says nothing of how fast the layer forms, or of whether it reacts instead.", "°C": [200, 300, 400], "copies": {"rev-vdW-DF2": [0, 0, 0], "r²SCAN+rVV10": [0, 0, 0], "optB88-vdW": [0, 0, 0], "RPBE": [0, 0, 0]}, "the_next_lowest_in_rev-vdW-DF2": ["1, at +0.41 eV a cell", "1, at +0.61 eV a cell", "1, at +0.82 eV a cell"]}, "run_times": ["a search for a fragment's layers with the learned potential PET-MAD (92 atoms): 1,225 s on 16 vCPUs (AMD EPYC).", "anneals by molecular dynamics, and relaxations with a learned potential, and not DFT, 6 runs (68 to 88 atoms): 72 to 220 s each on one shared H100.", "relaxations with a learned potential, and not DFT, 6 runs (68 to 88 atoms): 1 to 3 s each on one shared H100.", "rev-vdW-DF2 relaxation of a slab in our DFT code, 22 runs (64 to 88 atoms): 33 to 407 s each on 16 vCPUs (AMD EPYC, Intel Xeon).", "rev-vdW-DF2 single point on a slab in our DFT code, with a search for lower electronic states, 8 runs (64 to 88 atoms): 61 to 1,112 s each on 16 vCPUs (AMD EPYC, Intel Xeon).", "r²SCAN+rVV10 single point on a slab in our DFT code, with a search for lower electronic states, 7 runs (64 to 88 atoms): 155 to 491 s each on 16 vCPUs (AMD EPYC, Intel Xeon).", "optB88-vdW single point on a slab in our DFT code, with a search for lower electronic states, 7 runs (64 to 88 atoms): 51 to 147 s each on 16 vCPUs (AMD EPYC, Intel Xeon).", "RPBE single point on a slab in our DFT code, with a search for lower electronic states, 7 runs (64 to 88 atoms): 39 to 109 s each on 16 vCPUs (AMD EPYC, Intel Xeon).", "rev-vdW-DF2 force constants of an adsorbate by finite differences in our DFT code, 6 runs (68 to 88 atoms): 265 to 941 s each on 16 vCPUs (AMD EPYC, Intel Xeon)."]}